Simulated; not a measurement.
{"material": "amorphous Hf₅₇Zr₂₃Ta₁₅Si₅ oxide", "family": "amorphous high-κ oxides", "design": {"base": "Hf", "second": "Zr", "second_percent": 23, "third": "Si", "third_percent": 5, "fourth": "Ta", "fourth_percent": 15, "nitrogen": 0}, "nominal_atomic_percent": {"Hf": 18.54, "O": 67.48, "Si": 1.63, "Ta": 4.88, "Zr": 7.48}, "method": "One cell of this glass, which learned potentials quenched from the melt and DFT then relaxed. One cell's values scatter about the glass's. Springs kept the hot anions from pairing. So fast a quench leaves more disorder than a real glass has, and the composition may really crystallise or unmix. VASP then calculated the cells in r²SCAN+rVV10 at one k-point, without spin. A learned potential proposes how the ions follow a strain or a field, and directions in which it slides are pinned. That can leave one cell's modulus a fifth too high. The moduli are Voigt's averages, an upper bound. Neighbours are counted within 1.32 times the cation's usual distance to its three nearest anions, and their means are over the cations. The mean bond length averages each kind of bond's median. The formation energy is from the elements' crystals and molecules, with no correction. The electrons' responses are plain r²SCAN's. The spectrum is of independent electrons on a finer mesh, with the empty bands raised by HSE06's shift. Tauc's line is fitted where α is 30,000 to 200,000 per cm, and no gap is given where it ends well below the cells' lowest transitions. The index is at 633 nm, from ε∞ in a finite field, with that spectrum's dispersion.", "check_against_measurements": {"summary": "Against measurements on dense films and bulk glasses of oxides and oxynitrides, this method's mean error, and its root-mean-square error in a change, were: density 1% low and 5% (45 cases); Young's modulus 18% low and 21% (29 cases); index 1% high and 3% (34 cases); dielectric constant κ 3% low and 37% (76 cases); Tauc gap 13% low and 23% (31 cases, and 1 with no value). Over amorphous materials of all sorts, they were 1% high and 2% for 50 bond lengths, and 1% high and 13% for 53 coordination numbers. No formation energy or thermal conductivity was compared.", "properties": {"density": {"bar": "met", "least_change_taken_as_resolved": "12%"}, "Young's modulus": {"bar": "missed, with an error in a change of 21% (23% among films), against a bar of 11% and 64% for predicting no change", "least_change_taken_as_resolved": "26%"}, "refractive index": {"bar": "missed, with an error in a change of 4.1% among films, against a bar of 3.5% and 19% for predicting no change", "least_change_taken_as_resolved": "7%"}, "dielectric constant κ": {"bar": "missed, with an error in a change of 37% (45% among films), against a bar of 15% and 90% for predicting no change", "least_change_taken_as_resolved": "57%"}, "Tauc gap": {"bar": "missed, with an error in a change of 23%, against a bar of 9% and 39% for predicting no change", "least_change_taken_as_resolved": "26%"}, "mean bond length": {"bar": "missed, with an error in a change of 2.7% among films, against a bar of 2% and 22% for predicting no change", "least_change_taken_as_resolved": "4%"}, "mean coordination number": {"bar": "missed, with an error in a change of 13% (15% among films), against a bar of 10% and 69% for predicting no change", "least_change_taken_as_resolved": "17%"}}}, "atoms_in_the_cell": {"Hf": 19, "O": 68, "Si": 2, "Ta": 4, "Zr": 8}, "density_g_per_cm3": 7.773, "youngs_modulus_gpa": 137.365, "mean_coordination": 6.182, "mean_bond_length_angstrom": 2.077, "formation_energy_ev_per_atom": -3.556, "static_dielectric_constant": 18.235, "refractive_index": 2.082, "tauc_gap_ev": 4.907, "bulk_modulus_gpa": 115.649, "shear_modulus_gpa": 52.75, "electronic_dielectric_constant": 4.195, "hse06_gap_between_levels_at_gamma_ev": 4.864, "failures": [], "structure_from_the_learned_potential": {"cubic_cell_side_angstrom": 10.878, "positions_angstrom": {"Hf": [[2.63, 5.327, 0.789], [1.859, 8.93, 0.472], [4.484, 3.284, 10.016], [5.293, 7.668, 2.477], [3.333, 10.353, 5.876], [9.542, 1.252, 8.535], [6.744, 10.655, 4.386], [7.576, 9.105, 10.773], [10.203, 10.789, 5.524], [0.627, 8.129, 4.102], [7.661, 3.78, 9.655], [2.302, 1.686, 7.852], [4.56, 10.823, 9.477], [9.879, 9.676, 2.074], [8.864, 5.571, 2.841], [6.257, 8.561, 7.563], [8.279, 8.114, 4.827], [4.723, 7.008, 10.101], [9.298, 5.873, 6.96]], "O": [[0.901, 8.26, 2.07], [10.466, 1.684, 4.179], [3.133, 10.877, 3.889], [0.379, 10.173, 3.689], [2.73, 7.236, 10.746], [6.21, 7.732, 0.464], [4.649, 8.794, 9.263], [9.439, 5.024, 0.913], [10.164, 8.658, 5.505], [2.304, 6.673, 7.57], [7.908, 3.932, 3.397], [4.953, 1.522, 0.149], [6.065, 10.415, 10.863], [2.585, 2.476, 9.787], [0.635, 1.294, 9.006], [7.692, 2.14, 8.312], [4.486, 1.795, 8.373], [4.347, 5.385, 6.181], [6.843, 6.103, 2.627], [5.727, 0.101, 2.656], [10.07, 10.264, 7.576], [9.731, 3.455, 9.597], [1.407, 6.223, 4.736], [3.189, 1.84, 5.793], [6.284, 2.46, 2.215], [8.018, 5.378, 8.468], [0.838, 8.976, 9.622], [7.382, 9.522, 6.078], [4.458, 6.12, 1.329], [7.893, 2.125, 0.036], [4.481, 8.648, 6.384], [3.782, 9.002, 1.782], [1.296, 0.423, 5.953], [5.879, 3.888, 8.587], [6.615, 8.641, 3.677], [6.066, 10.619, 8.114], [3.497, 5.114, 9.634], [6.207, 4.304, 0.124], [9.166, 6.275, 4.911], [0.116, 4.916, 7.447], [5.543, 3.222, 6.115], [7.452, 1.524, 5.206], [7.241, 6.987, 6.387], [2.255, 1.51, 2.096], [2.546, 3.753, 7.325], [0.304, 2.99, 0.84], [3.054, 10.703, 7.893], [3.795, 3.75, 1.048], [0.897, 5.07, 10.247], [9.99, 7.428, 8.011], [1.483, 5.264, 2.357], [9.477, 8.55, 0.246], [4.163, 7.019, 3.933], [2.151, 8.743, 5.259], [8.749, 10.237, 4.007], [7.777, 8.472, 8.916], [8.131, 10.565, 1.466], [10.393, 4.419, 3.823], [2.909, 10.704, 0.031], [8.135, 4.234, 6.244], [5.232, 0.25, 5.648], [0.374, 10.627, 0.894], [1.899, 3.588, 4.467], [8.904, 10.625, 9.703], [4.435, 3.961, 3.748], [9.703, 1.688, 6.574], [9.42, 7.808, 2.99], [5.568, 6.642, 8.317]], "Si": [[1.067, 4.864, 3.855], [10.478, 4.165, 10.868]], "Ta": [[6.777, 1.101, 1.044], [1.746, 5.158, 8.345], [3.83, 3.659, 5.44], [9.964, 8.986, 9.024]], "Zr": [[3.342, 7.138, 5.698], [3.847, 0.122, 2.009], [6.205, 1.512, 7.07], [1.584, 1.458, 4.071], [1.317, 1.414, 0.23], [5.713, 4.369, 2.152], [6.314, 5.133, 7.062], [8.889, 2.944, 4.883]]}}, "structure_relaxed_by_dft": {"cubic_cell_side_angstrom": 10.856, "positions_angstrom": {"Hf": [[2.631, 5.304, 0.798], [1.858, 8.911, 0.473], [4.485, 3.279, 10.005], [5.28, 7.656, 2.465], [3.318, 10.33, 5.871], [9.52, 1.264, 8.524], [6.72, 10.64, 4.369], [7.581, 9.069, 10.753], [10.161, 10.769, 5.516], [0.623, 8.103, 4.101], [7.656, 3.792, 9.655], [2.296, 1.689, 7.833], [4.55, 10.796, 9.449], [9.871, 9.659, 2.081], [8.839, 5.585, 2.826], [6.248, 8.545, 7.552], [8.246, 8.099, 4.816], [4.707, 6.986, 10.087], [9.296, 5.863, 6.945]], "O": [[0.89, 8.25, 2.075], [10.424, 1.675, 4.167], [3.137, 10.852, 3.882], [0.384, 10.16, 3.695], [2.71, 7.209, 10.731], [6.191, 7.726, 0.463], [4.639, 8.771, 9.247], [9.381, 4.998, 0.875], [10.128, 8.642, 5.492], [2.303, 6.663, 7.578], [7.849, 3.949, 3.377], [4.93, 1.504, 0.162], [6.084, 10.395, 10.801], [2.57, 2.502, 9.758], [0.639, 1.283, 8.989], [7.673, 2.141, 8.312], [4.48, 1.797, 8.365], [4.333, 5.375, 6.17], [6.837, 6.124, 2.626], [5.719, 0.081, 2.627], [10.042, 10.257, 7.557], [9.726, 3.418, 9.561], [1.385, 6.2, 4.745], [3.179, 1.821, 5.79], [6.269, 2.431, 2.221], [8.024, 5.369, 8.451], [0.87, 8.974, 9.584], [7.374, 9.518, 6.063], [4.45, 6.109, 1.333], [7.897, 2.138, 0.052], [4.478, 8.63, 6.375], [3.766, 8.985, 1.757], [1.284, 0.414, 5.941], [5.879, 3.878, 8.577], [6.582, 8.637, 3.676], [6.06, 10.594, 8.092], [3.495, 5.095, 9.624], [6.194, 4.305, 0.138], [9.153, 6.259, 4.888], [0.122, 4.877, 7.43], [5.523, 3.216, 6.107], [7.434, 1.523, 5.193], [7.242, 6.981, 6.376], [2.242, 1.502, 2.091], [2.559, 3.75, 7.302], [0.302, 2.985, 0.854], [3.055, 10.688, 7.883], [3.79, 3.729, 1.059], [0.886, 5.058, 10.233], [9.989, 7.411, 7.991], [1.469, 5.271, 2.36], [9.495, 8.53, 0.233], [4.148, 7.013, 3.927], [2.138, 8.725, 5.253], [8.728, 10.219, 3.986], [7.78, 8.459, 8.891], [8.123, 10.531, 1.454], [10.354, 4.396, 3.802], [2.901, 10.687, 0.019], [8.11, 4.237, 6.222], [5.22, 0.246, 5.634], [0.383, 10.6, 0.896], [1.884, 3.569, 4.462], [8.897, 10.607, 9.69], [4.423, 3.975, 3.741], [9.673, 1.7, 6.559], [9.388, 7.788, 2.972], [5.57, 6.626, 8.308]], "Si": [[1.052, 4.845, 3.852], [10.455, 4.146, 10.84]], "Ta": [[6.769, 1.084, 1.028], [1.745, 5.139, 8.344], [3.81, 3.649, 5.435], [9.964, 8.975, 9.006]], "Zr": [[3.329, 7.124, 5.701], [3.836, 0.134, 1.997], [6.199, 1.51, 7.054], [1.566, 1.434, 4.055], [1.313, 1.412, 0.21], [5.73, 4.345, 2.179], [6.308, 5.123, 7.049], [8.867, 2.943, 4.855]]}}, "run_times": ["melt and quench on the learned potential PET-MAD-S 1.6 (with VASP's single points, to correct its pressure), 6 runs (99 to 102 atoms): 4,873 to 5,594 s each on 4 vCPUs (AMD EPYC).", "r²SCAN+rVV10 relaxation in VASP, 6 runs (99 to 102 atoms): 258 to 950 s each on 16 vCPUs (AMD EPYC, Intel Xeon).", "r²SCAN response to a field in VASP, 4 runs (99 to 101 atoms): 1,761 to 1,991 s each on 16 vCPUs (AMD EPYC).", "r²SCAN+rVV10 force constants in VASP, 4 runs (99 to 101 atoms): 506 to 802 s each on 16 vCPUs (AMD EPYC, Intel Xeon).", "r²SCAN+rVV10 elastic constants in VASP, 5 runs (99 to 102 atoms): 724 to 1,713 s each on 16 vCPUs (AMD EPYC, Intel Xeon).", "HSE06 levels in VASP, 4 runs (99 to 101 atoms): 210 to 270 s each on 16 vCPUs (AMD EPYC).", "r²SCAN optical spectrum in VASP, 4 runs (99 to 101 atoms): 507 to 864 s each on 16 vCPUs (AMD EPYC, Intel Xeon).", "r²SCAN+rVV10 elastic constants in VASP, with no result: 1,006 s on 16 vCPUs (AMD EPYC)."]}